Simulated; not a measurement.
{"formula": "CaY2PdO6", "space_group": "P2_1/c", "property": "electric field gradients and quadrupole couplings", "method": {"name": "r²SCAN", "program": "dft", "known_error": "In our tests on 74 crystals, 83 quadrupole couplings of various elements lay typically 10% from the measured ones, and within 25% four times in five, though small ones can be far off."}, "notes": ["The gradients are for atoms at rest. Vzz is the tensor's principal value of largest size. A coupling is the size of eQVzz/h, for the isotope's tabulated quadrupole moment Q (Stone, IAEA, INDC(NDS)-0833, 2021). A site's number counts its element's sites in the structure's order.", "The remaining notes are on the crystal's structure and ground state.", "In our tests on compounds of Rh, Ir, Pd, Pt or Au with oxygen or a halogen, the gap in r²SCAN was typically 30 to 50% narrower than HSE06's, which may itself be too wide."], "caution": "The crystal's structure or ground state is in some doubt; see the notes after the results.", "values": {"sites": {"Y": {"Vzz_1e21_V_per_m2": -10.6, "asymmetry": 0.76}, "Ca": {"Vzz_1e21_V_per_m2": -2.28, "asymmetry": 0.71, "isotope": "43Ca", "quadrupole_coupling_size_MHz": 2.25, "highest_NQR_line_MHz": 0.455}, "Pd": {"Vzz_1e21_V_per_m2": null}, "O1": {"Vzz_1e21_V_per_m2": 11.0, "asymmetry": 0.16, "Vzz_axis": "towards a neighbouring Pd", "isotope": "17O", "quadrupole_coupling_size_MHz": 6.82, "highest_NQR_line_MHz": 2.03}, "O2": {"Vzz_1e21_V_per_m2": 10.2, "asymmetry": 0.37, "Vzz_axis": "towards a neighbouring Pd", "isotope": "17O", "quadrupole_coupling_size_MHz": 6.31, "highest_NQR_line_MHz": 1.85}, "O3": {"Vzz_1e21_V_per_m2": 11.0, "asymmetry": 0.36, "Vzz_axis": "towards a neighbouring Pd", "isotope": "17O", "quadrupole_coupling_size_MHz": 6.84, "highest_NQR_line_MHz": 2.0}}}, "structure": {"cell": {"a": 5.441, "b": 5.82, "c": 9.636, "beta": 124.69}, "sites": [["Y", "4e", 0.2643, 0.066, 0.7421], ["Ca", "2a", 0, 0, 0], ["Pd", "2d", 0.5, 0, 0.5], ["O", "4e", 0.1309, 0.0724, 0.2698], ["O", "4e", 0.2554, 0.6765, 0.0567], ["O", "4e", 0.4132, 0.2121, 0.0826]], "relaxed_in": "r²SCAN", "starting_structure": "a guess, made by putting other elements into a known structure and scaling its cell"}, "ground_state": {"method": "r²SCAN", "program": "dft", "energy_above_hull_meV_per_atom": 62, "magnetic_order": "none"}, "notes_on_the_results": {"notes": ["In 10²¹ V/m², Vzz comes out as −2.97 (asymmetry 0.53) at Pd. That isn't given as a value, since it's what is left of large parts that cancel, on which our codes have disagreed.", "By Löwdin's projections, O1's p orbital along the axis of Vzz holds 1.49 electrons, and the two across it 1.75 each on average; O2's p orbital along the axis of Vzz holds 1.49 electrons, and the two across it 1.74 each on average; O3's p orbital along the axis of Vzz holds 1.48 electrons, and the two across it 1.75 each on average. These counts move charge from anions to cations, so they compare only between sites with like neighbours, and to about 0.03 electron. In our tests such counts followed large changes of a gradient, but not always those of about 10%.", "The remaining notes are on the crystal's structure and ground state.", "The crystal's relaxation moved far from the starting structure."]}, "run_times": {"this_property": ["r²SCAN single point with electric field gradients (20 atoms, 150 k-points): 8 s on 16 vCPUs (AMD EPYC).", "r²SCAN single point (20 atoms, 150 k-points): 10 s on 16 vCPUs (AMD EPYC).", "Together these used 4.8 vCPU-minutes."]}}